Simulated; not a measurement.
{"formula": "La2CrN3", "space_group": "Immm", "property": "electric field gradients and quadrupole couplings", "method": {"name": "r²SCAN", "program": "dft", "known_error": "In our tests on 74 crystals, none a known magnet or with a U, 83 quadrupole couplings lay typically 10% from the measured ones, but small ones can be far off, and in four salts with nearly degenerate d orbitals Fe's Mössbauer splittings were mostly 1.6 to 3 times too large."}, "notes": ["The gradients are for atoms at rest. Vzz is the tensor's principal value of largest size. A coupling is the size of eQVzz/h, for the isotope's tabulated quadrupole moment Q (Stone, IAEA, INDC(NDS)-0833, 2021). A site's number counts its element's sites in the structure's order.", "The gradients are those of the magnetic state, whose order, uneven filling of the orbitals or slight distortion can give a site a gradient or an asymmetry that the structure's symmetry forbids. Where it makes a site's atoms differ, the largest is given. An NQR line leaves out the hyperfine field of that order, which would split it.", "The remaining notes are on the crystal's structure and ground state.", "r²SCAN can give a metal moments that are too large, or that the real one lacks, and can choose the wrong order."], "caution": "Some of these results are doubtful; see the notes after them.", "structure": {"cell": {"a": 3.661, "b": 3.81, "c": 13.162}, "sites": [["La", "4i", 0, 0, 0.349], ["Cr", "2a", 0, 0, 0], ["N", "2d", 0.5, 0, 0.5], ["N", "4i", 0, 0, 0.16]], "relaxed_in": "r²SCAN", "starting_structure": "a guess, made by putting other elements into another crystal's structure, and relaxing or resizing it with learned potentials"}, "values": {"sites": {"La": {"Vzz_1e21_V_per_m2": 3.31, "asymmetry": 0.53, "isotope": "139La", "quadrupole_coupling_size_MHz": 16.5, "highest_NQR_line_MHz": 3.43}, "Cr": {"Vzz_1e21_V_per_m2": 10.1, "asymmetry": 0.49, "isotope": "53Cr", "quadrupole_coupling_size_MHz": 36.7, "highest_NQR_line_MHz": 19.1}, "N1": {"Vzz_1e21_V_per_m2": -3.17, "asymmetry": 0.48, "Vzz_axis": "along b (towards a neighbouring Cr)", "isotope": "14N", "quadrupole_coupling_size_MHz": 1.56, "highest_NQR_line_MHz": 1.36}, "N2": {"Vzz_1e21_V_per_m2": 1.4, "asymmetry": 0.38, "Vzz_axis": "along c (towards a neighbouring Cr)", "isotope": "14N", "quadrupole_coupling_size_MHz": 0.694, "highest_NQR_line_MHz": 0.586}}}, "ground_state": {"method": "r²SCAN", "program": "dft", "energy_above_hull_meV_per_atom": 43, "magnetic_order": "antiferromagnetic"}, "notes_on_the_results": {"notes": ["By Löwdin's projections, N1's p orbital along the axis of Vzz holds 1.46 electrons, and the two across it 1.32 each on average; N2's p orbital along the axis of Vzz holds 1.35 electrons, and the two across it 1.40 each on average. These counts move charge from anions to cations, so they compare only between sites with like neighbours, and to about 0.03 electron. In our tests an imbalance of under 0.2 electron followed the gradient poorly.", "At La and Cr, a coarser mesh of k-points may change the gradient by up to a quarter, or by 0.04 × 10²¹ V/m² where it is small.", "The remaining notes are on the crystal's structure and ground state.", "Another structure of this formula, one from Alexandria in space group Cmce, lies 23 meV per atom below the crystal."]}, "run_times": {"this_property": ["r²SCAN single point with electric field gradients, 2 runs (12 atoms, spin-polarised): 35 s (525 k-points) and 46 s (1,125 k-points) on 16 vCPUs (Intel Xeon).", "r²SCAN single point (12 atoms, 525 k-points, spin-polarised): 31 s on 16 vCPUs (Intel Xeon).", "Together these used 30 vCPU-minutes."]}}